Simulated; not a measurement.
{"formula": "K2Zr(BO3)2", "space_group": "R-3m", "property": "point defect", "of": {"defect": "interstitial Zr"}, "method": {"name": "HSE06 supercell at one k-point, with the atoms held where r²SCAN left them after a search in PBEsol, and corrected for its size", "program": "VASP 6.6.1, with our DFT code for the band gap and the permittivities, and pydefect 0.10.1 for the correction"}, "notes": ["Charges from +4 to 0 were calculated, in a supercell of 66 atoms whose images lie 10.0 Å apart. There, at one mean-value k-point, away from Γ, VASP relaxed 19 defect structures with PBEsol, and then, with r²SCAN, the best at each charge that the defect held. A relaxation stops, often at its first step in the second functional, once it is predicted to gain under 4 meV more in the first or 8 meV in the second, and that gain is counted. One that runs out of steps may have up to 50 meV left. The size correction (after Kumagai and Oba) uses a static permittivity of 7.7 to 9.7 by axis.", "VASP then ran HSE06 on five of the defect's structures and on the perfect cell, with the atoms held. Those are the states that were stable in r²SCAN or might become so, with any other spin that lay lowest in PBEsol but that neither of the two could hold, and the hybrid hasn't tested any other charge. The valence-band top is the perfect cell's highest level, moved by r²SCAN's step from its k-point to the true top, and the gap of 5.3 eV is HSE06's by our DFT code.", "Each charge's spin was chosen at a k-point that splits degenerate levels, and in PBEsol unless another came close there, so a higher one may be the true one. Only its likeliest places were calculated, so a lower one may have been missed. Only the nearest neighbours are listed, so longer bonds may be left out.", "The remaining notes are on the crystal's structure and ground state.", "The gap in r²SCAN is typically 20 to 30% too narrow, by our tests."], "caution": "Some of these results are doubtful; see the notes after them.", "structure": {"cell": {"a": 5.297, "c": 17.456}, "sites": [["K", "6c", 0, 0, 0.21], ["Zr", "3a", 0, 0, 0], ["B", "6c", 0, 0, 0.404], ["O", "18h", 0.15, 0.85, 0.5955]], "relaxed_in": "r²SCAN", "starting_structure": "a measured one from the Crystallography Open Database"}, "values": {"host_band_gap_eV": 5.3, "stable_charges": [4, 3, 2, 1, 0], "further_charges_may_be_stable": true, "transition_levels": [{"charges": "+4/+3", "above_valence_band_eV": 1.65, "below_conduction_band_eV": 3.65}, {"charges": "+3/+2", "above_valence_band_eV": 2.68, "below_conduction_band_eV": 2.62}, {"charges": "+2/+1", "above_valence_band_eV": 3.49, "below_conduction_band_eV": 1.8}, {"charges": "+1/0", "above_valence_band_eV": 4.86, "below_conduction_band_eV": 0.44}]}, "ground_state": {"method": "r²SCAN", "program": "our DFT code", "energy_above_hull_meV_per_atom": 0, "magnetic_order": "none"}, "notes_on_the_results": {"notes": ["As the Fermi level rises through the gap, the defect's charge goes from +4 to +3, then +2, then +1, then 0. (+4/+3) lies 1.65 eV above the valence-band top and 3.65 eV below the conduction-band bottom. (+3/+2) lies 2.68 eV above the valence-band top and 2.62 eV below the conduction-band bottom. (+2/+1) lies 3.49 eV above the valence-band top and 1.80 eV below the conduction-band bottom. (+1/0) lies 4.86 eV above the valence-band top and 0.44 eV below the conduction-band bottom. No negative state was found to be stable in the gap.", "Counting from the valence-band top, the study from r²SCAN's energies, in the same gap, has (+4/+3) at 1.66 eV; (+3/+2) at 2.58 eV; (+2/+1) at 3.44 eV; (+1/0) at 4.78 eV.", "At a charge of +4, it has 7 O at 2.09 to 2.39 Å and 1 B at 2.33 Å, and one K atom has moved 1.2 Å away from it. At a charge of +3, with one unpaired electron and 74% of the atoms' spin on one Zr, it has 6 O at 2.10 to 2.33 Å and 1 B at 2.29 Å, and one K atom has moved 1.1 Å away from it. At a charge of +2, it has 4 O at 1.86 to 2.26 Å, and one B atom has moved 1.1 Å away from it. At a charge of +1, with one unpaired electron and 69% of the atoms' spin on one Zr, it has 7 O at 2.02 to 2.35 Å and 1 B at 2.44 Å, and one B atom has moved 0.9 Å away from it. At a charge of 0, with two unpaired electrons and 64% of the atoms' spin on one Zr, it has 4 O at 2.19 Å and 2 B at 2.38 Å.", "Where Zr has a partly filled d or f shell, its levels are less sure, since its structures and spins come from semilocal functionals, and a hybrid too can misplace such a shell. No run was made at a negative charge, since the search stops where PBEsol shows no level of the defect's own for more electrons, so such a state isn't ruled out.", "In r²SCAN another spin lay about as low at a charge of 0. The hybrid may not have been run with that spin, so such a charge may be more stable than it seems here.", "HSE06 often makes so wide a gap too narrow, by a few tenths of an eV or, in the widest, by over 2 eV, so levels may lie further from one edge or both than is given, and one just inside the true gap may be missed."], "on_the_method": {"known_error": "This sort of defect wasn't checked systematically, but donors' levels deeper than 0.1 eV were 0.3 eV from measured ones on average, and anion vacancies' 0.5 eV."}}, "run_times": {"this_property": ["Our DFT code, r²SCAN single point (11 atoms, 108 k-points): 6 s on 4 vCPUs (Intel Xeon).", "Our DFT code, HSE06 single point with band energies (11 atoms, 50 k-points, bands at 1 k-point): 9 s on 16 vCPUs (AMD EPYC).", "Our DFT code, r²SCAN single point with band energies (11 atoms, 196 k-points, bands at 4 k-points): 6 s on 4 vCPUs (Intel Xeon).", "Our DFT code, r²SCAN DFPT Γ-point phonons, permittivity and Born charges with their ground state (11 atoms, 108 k-points, further k-points of its own for the field's response): 14 s on 16 vCPUs (Intel Xeon).", "pydefect, finite-size charge corrections, 22 runs: 2 to 4 s each on 4 vCPUs, summing to 53 s.", "Its runs, timed or not, include those on the perfect crystal, and the semilocal search for the defect's structures."]}}